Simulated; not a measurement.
{"formula": "Rb2Na3ReO6", "space_group": "C2/m", "property": "point defect", "of": {"defect": "Ba on Rb's site"}, "method": {"name": "r²SCAN supercell at one k-point, searched from several starting structures in PBEsol, relaxed in VASP, given its energies by single points in our DFT code, corrected for its size, and set against HSE06's band edges", "program": "VASP 6.6.1 for the supercells' structures, with our DFT code for their energies, our DFT code for the band edges and the permittivity, and pydefect 0.10.1 for the correction", "known_error": "Twenty donors' levels were 0.15 eV from measured ones on average, but the seven deeper than 0.1 eV were 0.4 off and the worst 1.4; formation energies were 0.5 eV off for Schottky and Frenkel pairs, nearly all in halides, and a like calculation of neutral oxygen vacancies was 0.8 eV off. All those tests but the oxygen vacancies' had VASP's energies for the supercells, and not our DFT code's. The cells weren't relaxed again in our DFT code, which would usually change the energies only slightly. A capture's relaxation and emission peak are more sensitive to that."}, "notes": ["Charges from +1 to −1 were calculated, in a supercell of 48 atoms whose images lie 9.6 Å apart. There, at one mean-value k-point, away from Γ, VASP relaxed ten defect structures with PBEsol, and then, with r²SCAN, the best at each charge that the defect held. A relaxation stops, often at its first step in the second functional, once it is predicted to gain under 4 meV more in the first or 8 meV in the second, and that gain is counted. One that runs out of steps may have up to 50 meV left. The size correction (after Kumagai and Oba) uses a static permittivity of 10.0 to 17.6 by axis.", "The remaining notes are on the crystal's structure and ground state.", "The gap in r²SCAN is typically 20 to 30% too narrow, by our tests."], "caution": "Some of these results are doubtful; see the notes after them.", "values": {"host_band_gap_eV": 3.54, "stable_charges": [1, 0], "further_charges_may_be_stable": true, "transition_levels": [{"charges": "+1/0", "above_valence_band_eV": 2.63, "below_conduction_band_eV": 0.91, "kind": "electron localised at the defect"}], "formation_energy_with_fermi_level_at_valence_band_top_eV": {"+1": -2.55, "0": 0.08}, "formation_energy_with_fermi_level_in_mid_gap_eV": -0.78, "growth_for_these_energies": {"favours_the_defect": "most", "chemical_potentials_from_elements_at_0_K_eV": {"Ba": -2.14, "Rb": 0.0}, "in_equilibrium_with": ["the phases into which the crystal would decompose, in its place", "solid Rb₅ReO₆ (structure by analogy)", "solid BaO from the Materials Project", "solid Rb₃ReO₄ (structure by analogy)"]}, "unpaired_electrons": {"+1": 0, "0": 1}, "capture_of_a_carrier": {"charge_before": 0, "captures": "hole", "zero_phonon_line_eV": 2.63, "relaxation_energy_eV": 0.84, "mean_phonon_energy_meV": 73, "huang_rhys_factor": 11.5, "classical_barrier_to_nonradiative_capture_eV": 0.95, "emission_peak_if_radiative_eV": 1.79, "emission_width_at_300_K_eV": 0.62}}, "structure": {"cell": {"a": 5.78, "b": 10.392, "c": 6.466, "beta": 115.15}, "sites": [["Rb", "4g", 0, 0.3251, 0], ["Na", "2a", 0, 0, 0], ["Na", "4h", 0, 0.1659, 0.5], ["Re", "2d", 0, 0.5, 0.5], ["O", "4i", 0.3033, 0, 0.6673], ["O", "8j", 0.2179, 0.371, 0.6952]], "relaxed_in": "r²SCAN", "starting_structure": "a calculated one from the Open Quantum Materials Database"}, "ground_state": {"method": "r²SCAN", "program": "our DFT code", "energy_above_hull_meV_per_atom": 43, "magnetic_order": "none"}, "notes_on_the_results": {"notes": ["Aligned by the mean electrostatic potential, HSE06's valence-band top lies 0.73 eV below r²SCAN's, and its conduction-band bottom 0.31 eV above r²SCAN's, whose gap is 2.50 eV with the supercell's settings. These values leave out spin–orbit coupling, which narrows the ground state's gap by 0.05 eV. Unless it is said below, a deep level stays put while those edges move, so its depth changes by that edge's shift.", "The formation energies and levels are from single points in our DFT code with r²SCAN, at the same k-point, on the structures that VASP relaxed: the perfect cell's and the defect's at a charge of +1, and also as the trapped electron distorts it. The elements' energies are our DFT code's too, as the chemical potentials are. The structures, the spins, the orbitals that decide which states count and the relaxation that follows a capture are VASP's. So are r²SCAN's own gap and band edges above, and the energy by which the perfect crystal traps a carrier, which therefore compares only roughly with the energies here.", "At the level (+1/0) the electron is localised on a single Re (one with 6 O neighbours). Its energy is taken from the orbital that it fills, in the distorted cell with that orbital empty, since r²SCAN would spread it out, and moves with the conduction-band bottom from r²SCAN to HSE06. It isn't known whether the defect can turn negative, since no starting structure put a second electron into the first one's distortion.", "At a charge of +1, it has 6 O at 2.59 to 2.70 Å, where Rb had 6 O at 2.67 to 2.82 Å. At a charge of 0 the defect has the localised electron. 65% of its orbital is on one Re, with 23% in all on three O nearby. The Re's 6 bonds to O, of 1.86 to 1.95 Å, change by between −0.01 and +0.09 Å.", "These energies put the crystal 43 meV per atom above its competing phases of other formulas, so it is taken as level with them, which narrows the chemical potentials' range or fixes them.", "At a charge of 0 the defect can capture a hole from the valence-band top, which frees 2.63 eV. The atoms then move, by 1.5 amu^½ Å in mass-weighted distance, and give 0.84 eV to phonons, so the emission peaks at 1.79 eV. Of that relaxation, 0.44 eV is the correction for the cell's size, mostly for the ions' polarisation beyond it. The motion and its forces are only those within the cell. By the forces that set off that motion, the phonons' mean energy is 73 meV, and so the Huang–Rhys factor is 12. That makes the band 0.58 eV wide at half its height in the cold, and 0.62 eV at 300 K. The two states' parabolas cross 0.95 eV up, which is the classical barrier to capture without light. Any error in HSE06's gap passes into these energies. Stiff modes rule the phonons' mean energy, so the Huang–Rhys factor is a lower bound. The hole is taken from its band's edge, though by this method it first traps itself in this crystal, by 1.04 eV, which would lower the zero-phonon line by as much. In our tests in GaN, this method's emission peaks were 0.15 to 0.9 eV too low.", "At a charge of −1 the extra electrons spread widely from each of the search's usual starting structures that settled in PBEsol, whose conduction band lies too low. A DX centre isn't ruled out.", "By this method an electron also traps itself in the perfect crystal, by 0.60 eV, so no more than the rest of its depth binds it to the defect.", "O₂ is taken as no richer than at 1000 K and 1 bar, and all else is at 0 K. With the Fermi level less than 2.55 eV above the valence-band top its energy is below zero, so it would form until it had pushed the Fermi level back.", "Only the nearest neighbours are listed, so longer bonds may be left out. HSE06 often makes so wide a gap too narrow, by a few tenths of an eV or, in the widest, by over 2 eV, so levels may lie further from one edge or both than is given, and one just inside the true gap may be missed. The edges' error also passes into the formation energies of charged states, and of those with a shallow or localised carrier."]}, "run_times": {"this_property": ["Our DFT code, r²SCAN single point (12 atoms, 4×4×4 k-mesh): 11 s on 4 vCPUs (Intel Xeon).", "Our DFT code, HSE06 single point (12 atoms, 4×4×4 k-mesh): 22 s on 16 vCPUs (AMD EPYC).", "Our DFT code, r²SCAN single point with band energies (12 atoms, 5×5×5 k-mesh, bands at 4 k-points): 13 s on 4 vCPUs (Intel Xeon).", "Our DFT code, r²SCAN DFPT Γ-point phonons, permittivity and Born charges with their ground state (12 atoms, 100 k-points, further k-points of its own for the field's response): 41 s on 16 vCPUs (Intel Xeon).", "pydefect, finite-size charge corrections, 14 runs: 2 to 3 s each on 4 vCPUs, summing to 33 s.", "Our DFT code, r²SCAN single point, 3 runs (48 atoms, 1 k-point): from 17 s (charged cell) to 24 s on 4 vCPUs (Intel Xeon), summing to 59 s.", "Our DFT code, r²SCAN single point with band energies (12 atoms, 5×5×5 k-mesh, bands at 14 k-points): 19 s on 4 vCPUs (Intel Xeon).", "Its runs, timed or not, include those on the perfect crystal, and any on an element, but not those behind its hull of competing phases."]}}